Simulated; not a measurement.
{"formula": "Y(OH)3", "space_group": "P6_3/m", "property": "point defect", "of": {"defect": "Fe on Y's site"}, "method": {"name": "r²SCAN supercell at one k-point, searched from several starting structures in PBEsol, corrected for its size, and set against HSE06's band edges", "program": "VASP 6.6.1, with our DFT code for the band edges and the permittivity, and pydefect 0.10.1 for the correction", "known_error": "Twenty-nine levels of Ti to Cu, nearly all in tetrahedral semiconductors, were 0.2 eV from measured ones on average, but both in gaps of over 3.5 eV were 0.8 too high; formation energies were 0.5 eV off for Schottky and Frenkel pairs, nearly all in halides, and a like calculation of neutral oxygen vacancies was 0.8 eV off."}, "notes": ["Charges from +3 to −3 were calculated, in a supercell of 84 atoms whose images lie 9.5 Å apart. There, at one mean-value k-point, away from Γ, VASP relaxed 39 defect structures with PBEsol, and then, with r²SCAN, the best at each charge that the defect held. A relaxation stops, often at its first step in the second functional, once it is predicted to gain under 4 meV more in the first or 8 meV in the second, and that gain is counted. One that runs out of steps may have up to 50 meV left. The size correction (after Kumagai and Oba) uses a static permittivity of 7 to 43 by axis.", "Only the nearest neighbours are listed, so longer bonds may be left out.", "The remaining notes are on the crystal's structure and ground state.", "The gap in r²SCAN is typically 20 to 30% too narrow, by our tests."], "caution": "Some of these results are doubtful; see the notes after them.", "structure": {"cell": {"a": 6.28, "c": 3.532}, "sites": [["Y", "2c", "1/3", "2/3", 0.25], ["O", "6h", 0.396, 0.0846, 0.25], ["H", "6h", 0.2767, 0.1381, 0.25]], "relaxed_in": "r²SCAN", "starting_structure": "a measured one from the Crystallography Open Database"}, "values": {"stable_charges": null, "transition_levels": null, "formation_energy_with_fermi_level_at_valence_band_top_eV": null, "formation_energy_with_fermi_level_in_mid_gap_eV": null}, "ground_state": {"method": "r²SCAN", "program": "our DFT code", "energy_above_hull_meV_per_atom": 0, "magnetic_order": "none"}, "notes_on_the_results": {"notes": ["The band edges are HSE06's, by our DFT code, 5.6 eV apart. Aligned by the mean electrostatic potential, HSE06's valence-band top lies 0.82 eV below r²SCAN's, and its conduction-band bottom 0.39 eV above r²SCAN's, whose gap is 4.35 eV with the supercell's settings. Unless it is said below, a deep level stays put while those edges move, so its depth changes by that edge's shift.", "The defect's levels aren't settled, since at a charge of +2, +1, 0, −1, −2 and −3 a run didn't finish or didn't settle.", "The study goes on without counting those runs of the defect, so none of the numbers below is settled. As the Fermi level rises through the gap, the defect's charge goes from +3 to +2, then +1, then 0, then −1, then −3. (+3/+2) lies 0.12 eV above the valence-band top and 5.43 eV below the conduction-band bottom. (+2/+1) lies 0.96 eV above the valence-band top and 4.60 eV below the conduction-band bottom. (+1/0) lies 2.11 eV above the valence-band top and 3.44 eV below the conduction-band bottom. (0/−1) lies 4.01 eV above the valence-band top and 1.54 eV below the conduction-band bottom. (−1/−3) lies 4.79 eV above the valence-band top and 0.77 eV below the conduction-band bottom. It takes more than one electron at once, but there the charge −2 lies 0.08 eV higher, so near that a negative U isn't shown.", "At a charge of −1, it has 5 O at 1.89 to 2.06 Å and 6 H at 2.37 to 2.92 Å, where Y had 9 O at 2.41 to 2.45 Å and 6 H at 2.76 Å (of which 4 O are now 2.78 to 3.43 Å away), and lies 0.8 Å off the site, and 2 H atoms have moved 0.8 Å towards the defect's site. At a charge of 0, with one unpaired electron and 96% of the atoms' spin on one Fe, it has 6 O at 1.93 to 1.99 Å and 5 H at 2.32 to 2.44 Å, where Y had 9 O at 2.41 to 2.45 Å and 6 H at 2.76 Å (of which 3 O are now 3.70 to 3.93 Å away and 2 H are now 3.13 Å away), and lies 1.2 Å off the site, and 2 H atoms have moved 1.4 to 1.6 Å towards the defect's site. At a charge of +1, with four unpaired electrons and 87% of the atoms' spin on one Fe, it has 6 O at 1.84 to 2.33 Å and 5 H at 2.32 to 2.91 Å, where Y had 9 O at 2.41 to 2.45 Å and 6 H at 2.76 Å (of which 3 O are now 3.46 to 3.84 Å away and 1 H is now 3.26 Å away), and lies 1.0 Å off the site, and 2 H atoms have moved 1.3 to 1.4 Å towards the defect's site. At a charge of −3, with four unpaired electrons and 90% of the atoms' spin on one Fe, it has 5 O at 2.04 to 2.33 Å and 7 H at 2.43 to 2.84 Å, where Y had 9 O at 2.41 to 2.45 Å and 6 H at 2.76 Å (of which 4 O are now 2.66 to 3.38 Å away), and lies 0.8 Å off the site, and 2 H atoms have moved 0.6 to 0.8 Å towards the defect's site. At a charge of +2, with three unpaired electrons and 79% of the atoms' spin on one Fe, it has 6 O at 1.71 to 1.93 Å and 4 H at 2.31 to 2.56 Å, where Y had 9 O at 2.41 to 2.45 Å and 6 H at 2.76 Å (of which 3 O are now 3.60 to 4.11 Å away and 2 H are now 2.98 to 3.98 Å away), and lies 1.2 Å off the site, and 3 H atoms have moved 1.4 to 1.5 Å towards the defect's site.", "Formation energy, not settled: 2.40 eV with the Fermi level in mid-gap (−0.79 eV at the valence-band top and −0.68 eV at the conduction-band bottom), under the conditions of growth that favour the defect most, with chemical potentials, counted from the elements at 0 K, of −1.65 eV for Fe and −7.46 eV for Y, in equilibrium with solid H₂O from the Materials Project and solid Fe₂O₃ from the Materials Project. Where the energy is below zero, the defect would form until it had moved the Fermi level.", "At a charge of −1 the defect can capture a hole from the valence-band top, which frees 4.01 eV. Its luminescence isn't settled, since its levels aren't, so these numbers are only for information. The atoms then move, by 12.7 amu^½ Å in mass-weighted distance, and give 1.45 eV to phonons, so the emission peaks at 2.57 eV. Of that relaxation, 0.53 eV is the correction for the cell's size, mostly for the ions' polarisation beyond it. The motion and its forces are only those within the cell. By the forces that set off that motion, the phonons' mean energy is 62 meV, and so the Huang–Rhys factor is 23. That makes the band 0.71 eV wide at half its height in the cold, and 0.77 eV at 300 K. The two states' parabolas cross 1.1 eV up, which is the classical barrier to capture without light. Any error in HSE06's gap passes into these energies.", "At a charge of +2, +1, 0, −1, −2 and −3 at least one starting structure didn't settle, or rearranged the whole cell, and is left out. Where Fe has a partly filled d or f shell, its levels are less sure, since r²SCAN misplaces such a shell. That near the valence-band top, and at so high a charge, (+3/+2) may not lie in the gap at all, given the error of the correction for the cell's size.", "The remaining notes are on the crystal's structure and ground state.", "Learned potentials relaxed some other structures of this formula and put them higher, and DFT didn't calculate them, so one may still be lower."]}, "run_times": {"this_property": ["Our DFT code, r²SCAN single point (14 atoms, 112 k-points): 4 s on 4 vCPUs (Intel Xeon).", "Our DFT code, HSE06 single point (14 atoms, 54 k-points): 5 s on 16 vCPUs (Intel Xeon).", "Our DFT code, r²SCAN single point with band energies (14 atoms, 200 k-points, bands at 4 k-points): 6 s on 4 vCPUs (Intel Xeon).", "Our DFT code, r²SCAN DFPT Γ-point phonons, permittivity and Born charges with their ground state (14 atoms, 112 k-points, further k-points of its own for the field's response): 14 s on 16 vCPUs (AMD EPYC).", "pydefect, finite-size charge corrections, 45 runs: 2 to 4 s each on 4 vCPUs, summing to 1.9 min.", "Its runs, timed or not, include those on the perfect crystal, and any on an element, but not those behind its hull of competing phases."]}}